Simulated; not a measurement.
{"series": "Capture at the levels of Cu_Y in bixbyite Y₂O₃", "what_changes": "the charge", "about": "These values are gathered from the members' own records, and the series may have further members that aren't given here. A pair of members is compared in the methods that have both. The methods disagree on it if two put it in opposite orders, each by more than any stated margin, and it's otherwise too close to tell if one is within that margin. Signs are counted likewise. A percentage is null where the mean size is within the margin. Agreement between methods doesn't show that they're right.", "quantities": [{"quantity": "the level above the valence band, in eV", "methods_and_checks": ["DFT, in supercells of 120 to 224 sites, with the screened hybrid HSE06, r²SCAN with 1/ε∞ of exact exchange (DD-r²SCAN), the middle-range hybrid HISS and plain r²SCAN. Each has its own band edges and its own curves, along the line between the two charges' minima. A small v is a vacancy. HSE06's levels passed their lab check, missing 55 measured ones, mostly in Si, Ge and GaN, by 0.13 eV on average (10% of the gap), while HISS's and r²SCAN's failed it. HSE06's differences within a host missed by 0.14 eV, nearly their own mean size, its only three in oxides were about 0.4 eV too shallow, and no gate oxide or silicon nitride was checked."], "members": [{"member": "(+2/+1)", "note": "It lies on site 2 of Y's 2 kinds (6 O at a mean 2.28 Å in the crystal). Its own record has further notes. It's outside the gap in r²SCAN.", "HSE06": 0.39, "DD-r²SCAN": 1.18, "HISS": 0.98, "r²SCAN": -0.23}, {"member": "(-1/-2)", "note": "It lies on site 2 of Y's 2 kinds (6 O at a mean 2.28 Å in the crystal). Its own record has further notes. In Cu_Y(-2), Cu has left its site.", "HSE06": 3.48, "DD-r²SCAN": 4.48, "HISS": 4.1, "r²SCAN": 2.68}], "agreement": {"margin": 0.03, "all methods": {"on_each_pair's_order": {"disagree": 0}}, "DD-r²SCAN against HSE06": {"on_each_member's_sign": {"disagree": 0}, "on_each_pair's_order": {"disagree": 0}, "mean_difference": 0.895, "mean_absolute_difference_as_percent_of_the_mean_size": 46.3, "mean_absolute_difference_in_changes_between_members_as_percent_of_their_mean_size": 6.8}, "HISS against HSE06": {"on_each_member's_sign": {"disagree": 0}, "on_each_pair's_order": {"disagree": 0}, "mean_difference": 0.605, "mean_absolute_difference_as_percent_of_the_mean_size": 31.3}, "r²SCAN against HSE06": {"on_each_pair's_order": {"disagree": 0}, "mean_difference": -0.71, "mean_absolute_difference_as_percent_of_the_mean_size": 36.7, "mean_absolute_difference_in_changes_between_members_as_percent_of_their_mean_size": 5.8}}}, {"quantity": "the mean of the two charges' relaxation energies, in eV", "methods_and_checks": ["DFT, in supercells of 120 to 224 sites, with the screened hybrid HSE06, r²SCAN with 1/ε∞ of exact exchange (DD-r²SCAN), the middle-range hybrid HISS and plain r²SCAN. Each has its own band edges and its own curves, along the line between the two charges' minima. A small v is a vacancy. These missed their lab check: 20 in HSE06, mostly in GaN, were too large by 0.17 eV on average (53% of their mean), as an offset and not a factor, though changes within a host were good to 28%."], "members": [{"member": "(+2/+1)", "note": "It lies on site 2 of Y's 2 kinds (6 O at a mean 2.28 Å in the crystal). Its own record has further notes. HSE06's and r²SCAN's rest on an extended curve.", "HSE06": 1.11, "DD-r²SCAN": 1.29, "HISS": 1.35, "r²SCAN": 0.71}, {"member": "(-1/-2)", "note": "It lies on site 2 of Y's 2 kinds (6 O at a mean 2.28 Å in the crystal). Its own record has further notes. In Cu_Y(-2), Cu has left its site.", "HSE06": 1.59, "DD-r²SCAN": 1.67, "HISS": 1.69, "r²SCAN": 1.45}], "agreement": {"margin": 0.03, "all methods": {"on_each_member's_sign": {"disagree": 0}, "on_each_pair's_order": {"disagree": 0}}, "DD-r²SCAN against HSE06": {"on_each_member's_sign": {"disagree": 0}, "on_each_pair's_order": {"disagree": 0}, "mean_difference": 0.13, "mean_absolute_difference_as_percent_of_the_mean_size": 9.6, "mean_absolute_difference_in_changes_between_members_as_percent_of_their_mean_size": 20.8}, "HISS against HSE06": {"on_each_member's_sign": {"disagree": 0}, "on_each_pair's_order": {"disagree": 0}, "mean_difference": 0.17, "mean_absolute_difference_as_percent_of_the_mean_size": 12.6, "mean_absolute_difference_in_changes_between_members_as_percent_of_their_mean_size": 29.2}, "r²SCAN against HSE06": {"on_each_member's_sign": {"disagree": 0}, "on_each_pair's_order": {"disagree": 0}, "mean_difference": -0.27, "mean_absolute_difference_as_percent_of_the_mean_size": 20.0, "mean_absolute_difference_in_changes_between_members_as_percent_of_their_mean_size": 54.2}}}, {"quantity": "the classical barrier to capturing a hole, in eV, where the level is in the gap and the curves give one under 2.5", "methods_and_checks": ["DFT, in supercells of 120 to 224 sites, with the screened hybrid HSE06, r²SCAN with 1/ε∞ of exact exchange (DD-r²SCAN), the middle-range hybrid HISS and plain r²SCAN. Each has its own band edges and its own curves, along the line between the two charges' minima. A small v is a vacancy. These missed their lab check: half of 16 in HSE06 were 0.12 to 2.3 eV where the measured activation energy is under 0.09, so a high one doesn't show that the real capture is slow."], "members": [{"member": "(+2/+1)", "note": "It lies on site 2 of Y's 2 kinds (6 O at a mean 2.28 Å in the crystal). Its own record has further notes.", "DD-r²SCAN": 0.0, "HISS": 0.03}, {"member": "(-1/-2)", "note": "It lies on site 2 of Y's 2 kinds (6 O at a mean 2.28 Å in the crystal). Its own record has further notes. In Cu_Y(-2), Cu has left its site. HISS's and r²SCAN's rest on an extended curve."}]}]}